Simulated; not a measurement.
{"formula": "CrMnCoSi", "space_group": "F-43m", "property": "magnetic ground state among collinear orders", "method": {"name": "r²SCAN", "program": "dft", "known_error": "On metals of V to Ni other than oxides and halides in our tests, it told rightly whether a magnet has a net moment or is an antiferromagnet in 82 of 96, made strong magnets' net moments 14% too large on average, and gave moments to 13 of 22 that have no magnetic order. Its competing phases and elements may have used any of our builds. Put on one zero, their energies agreed within 0.13 meV per atom in nine of ten, but about one magnetic run in fifty ended in another state."}, "notes": ["The moments are spins alone, and a site's is that within a sphere whose radius is about 0.4 of its atom's shortest bond.", "The polarisation is averaged over about 0.1 eV.", "r²SCAN puts the magnetic metals Cr, Fe and Co too low in energy beside many of their compounds, so one that has been made can seem unstable, most of all where that element is among its competing phases.", "r²SCAN can give a metal moments that are too large, or that the real one lacks, and can choose the wrong order."], "caution": "Some of these results are doubtful; see the notes after them.", "values": {"magnetic_order": "ferrimagnetic", "kind_of_order_is_decided_in_this_method": true, "net_moment_μB_per_formula_unit": 2.0, "magnetisation_T": 0.52, "site_moments_μB": {"Cr": 2.22, "Mn": -1.54, "Co": 1.31}, "spin_polarisation_at_fermi_level_percent": 100, "whole_band_gap_of_the_insulating_spin_eV": 1.14, "list_of_orders": [{"order": "the ground state's order (spins opposed in all of the Cr–Mn pairs at 2.44 Å and none of the Cr–Cr pairs at 3.98 Å)", "energy_meV_per_magnetic_atom": 0}, {"order": "spins opposed in 3/4 of the Cr–Mn pairs at 2.44 Å and half of the Cr–Cr pairs at 3.98 Å (1.0 μB on Mn)", "energy_meV_per_magnetic_atom": 98}, {"order": "spins opposed in 3/4 of the Cr–Mn pairs at 2.44 Å and half of the Cr–Cr pairs at 3.98 Å (1.1 μB on Mn)", "energy_meV_per_magnetic_atom": 98}]}, "structure": {"cell": {"a": 5.633}, "sites": [["Cr", "4a", 0, 0, 0], ["Mn", "4c", 0.25, 0.25, 0.25], ["Co", "4d", 0.75, 0.75, 0.75], ["Si", "4b", 0.5, 0.5, 0.5]], "relaxed_in": "r²SCAN", "starting_structure": "a calculated one from the Open Quantum Materials Database"}, "ground_state": {"method": "r²SCAN", "program": "dft", "energy_above_hull_meV_per_atom": 116}, "notes_on_the_results": {"notes": ["By their coarse meshes of k-points, the list's energies can be several meV off.", "Spins are opposed in all of the Cr–Mn pairs at 2.44 Å and in all of the Co–Mn pairs at 2.82 Å.", "This is the lowest state found from 16 collinear starts. The list's distances and energies, per Cr or Mn or Co atom, are from rougher runs with fewer k-points, on the structure relaxed from parallel spins. Some spins of a parallel start turned over by themselves, so there is no relaxed parallel state to compare with. The list leaves out further states, from +134 up.", "It is a half-metal, with its gap in the minority spin."]}}